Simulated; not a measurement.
{"formula": "Cu2V3Sb(PO4)6", "space_group": "P1", "property": "band gap", "method": {"name": "HSE06, without phonons or spin–orbit coupling", "program": "dft", "known_error": "In our tests on 44 magnetic insulators of 3d metals, HSE06 missed the measured gap, mostly an edge of absorption, by 0.7 eV on average, and was usually too wide."}, "notes": ["HSE06 can hold up moments and open a false gap in a compound that is really a metal, as many with one d electron or a mixed valence are.", "HSE06 with spin–orbit coupling isn't set up here for magnets.", "Spin–orbit coupling, which is left out, may change this gap.", "Coordinates of k are in the reciprocal axes of the conventional cell.", "The remaining notes are on the crystal's structure and ground state.", "r²SCAN binds monovalent Cu in oxides too weakly against divalent Cu and the metal, by about 0.1 eV for each Cu atom in our test against measurement. So it makes Cu₂O unstable against CuO and Cu, though the real one is stable.", "r²SCAN+U can choose the wrong magnetic order, or give one to a crystal that really has none.", "With a U, an order of the d orbitals can distort a crystal far more than it really does."], "caution": "The crystal's structure or ground state is in some doubt; see the notes after the results.", "values": {"band_gap_eV": 0.27, "gap_type": "direct", "valence_top_at": "zone-boundary point k = (0, 0.5, −0.5)", "conduction_bottom_at": "zone-boundary point k = (0, 0.5, −0.5)", "least_direct_gap_eV": 0.27, "band_gap_with_spin_orbit_eV": null, "sizes_of_the_largest_moments_within_atomic_spheres_μB": {"V": 1.51, "Cu": 0.78}}, "structure": {"cell": {"a": 8.495, "b": 8.517, "c": 8.589, "alpha": 90.34, "beta": 119.53, "gamma": 119.2}, "sites": [["Cu", "1a", 0, 0, 0], ["Cu", "1a", 0.1456, 0.3887, 0.6903], ["V", "1a", 0.2846, 0.4322, 0.1446], ["V", "1a", 0.6942, 0.0727, 0.3612], ["V", "1a", 0.7071, 0.573, 0.8684], ["Sb", "1a", 0.2698, 0.9146, 0.6322], ["P", "1a", 0.203, 0.764, 0.2432], ["P", "1a", 0.2046, 0.2507, 0.4649], ["P", "1a", 0.4921, 0.2508, 0.0421], ["P", "1a", 0.4937, 0.7514, 0.9611], ["P", "1a", 0.777, 0.7517, 0.5371], ["P", "1a", 0.7853, 0.2382, 0.7685], ["O", "1a", 0.0031, 0.2406, 0.4315], ["O", "1a", 0.0284, 0.7787, 0.0741], ["O", "1a", 0.1562, 0.738, 0.3994], ["O", "1a", 0.1831, 0.0623, 0.4819], ["O", "1a", 0.1987, 0.593, 0.1857], ["O", "1a", 0.2254, 0.2784, 0.3031], ["O", "1a", 0.298, 0.2285, 0.041], ["O", "1a", 0.329, 0.7444, 0.7617], ["O", "1a", 0.3395, 0.5471, 0.9532], ["O", "1a", 0.3827, 0.0845, 0.8689], ["O", "1a", 0.3841, 0.4122, 0.6567], ["O", "1a", 0.4214, 0.9527, 0.3273], ["O", "1a", 0.5664, 0.045, 0.6898], ["O", "1a", 0.5733, 0.9001, 0.1224], ["O", "1a", 0.5846, 0.5886, 0.3536], ["O", "1a", 0.6275, 0.4417, 0.028], ["O", "1a", 0.6403, 0.235, 0.2254], ["O", "1a", 0.6841, 0.7743, 0.961], ["O", "1a", 0.764, 0.7265, 0.7073], ["O", "1a", 0.774, 0.4018, 0.8136], ["O", "1a", 0.8025, 0.9386, 0.5146], ["O", "1a", 0.8419, 0.2616, 0.6201], ["O", "1a", 0.9591, 0.2258, 0.9411], ["O", "1a", 0.9827, 0.7581, 0.5853]], "relaxed_in": "r²SCAN+U (U = 1 eV on V)", "starting_structure": "a calculated one from the Materials Project"}, "ground_state": {"method": "r²SCAN+U", "program": "dft", "energy_above_hull_meV_per_atom": 27, "band_gap_eV": 0.0, "band_gap_with_spin_orbit_eV": 0.0, "magnetic_order": "ferrimagnetic", "kind_of_order_is_decided_in_this_method": false}, "notes_on_the_results": {"notes": ["Both edges belong to the majority spin.", "The remaining notes are on the crystal's structure and ground state.", "The crystal's relaxation moved far from the starting structure.", "The crystal's relaxation began in space group R3 with 36 atoms in the primitive cell, and didn't keep that symmetry.", "The magnetic order is undecided, since the lowest states are too close to rank with confidence.", "The ground state's Fermi level lies about 0.3 eV below a gap of about 0.8 eV, with 2 holes between them for every 36 atoms.", "The crystal comes out as a metal with its U, which suits insulators: a U favours moments, and an order of charges or orbitals that would open a gap can be missed."]}, "run_times": {"this_property": ["HSE06 single point with band energies, 3 runs (36 atoms, 3×3×3 k-mesh, spin-polarised): from 2.5 min (bands at 7 k-points) to 3.6 min (bands at 11 k-points) on 32 vCPUs (AMD EPYC), summing to 9.2 min.", "PBEsol+U single point, 2 runs (36 atoms, 8 k-points, spin-polarised): 32 to 40 s each on 4 vCPUs (AMD EPYC).", "PBEsol+U search for the lowest filling of the orbitals (36 atoms, 8 k-points, spin-polarised, light settings): 12 min on 4 vCPUs (AMD EPYC).", "Together these used 5.8 vCPU-hours."]}}